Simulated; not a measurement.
{"formula": "Rb2Cu2TiS4", "space_group": "P4_2/mcm", "property": "Bader charges", "method": {"name": "r²SCAN, with Bader's analysis of the density", "program": "our DFT code", "known_error": "In our tests on over 100 crystals, our DFT code's and VASP's mean charges of an element differed by 0.01 e in the median, and by about 0.3 e at most, in perchlorates, where our DFT code's match a calculation with all the electrons."}, "notes": ["A Bader charge is not an oxidation state: in a salt it's usually smaller, and in an alloy it also counts how the atoms share the space.", "Our own script averages the atoms' charges, and gives any maximum of the density on a bond between two like atoms of a non-metal or metalloid to those atoms.", "The remaining notes are on the crystal's structure and ground state.", "r²SCAN puts Cu's and Ag's filled d levels too high, so such a compound's gap is typically 0.6 to 1.1 eV too narrow, and can close."], "values": {"mean_charges_e": {"Rb": 0.82, "Cu": 0.47, "Ti": 1.7, "S": -1.07}, "mean_basin_volumes_Å3": {"Rb": 26.4, "Cu": 14.2, "Ti": 9.6, "S": 29.2}}, "structure": {"cell": {"a": 5.591, "c": 13.294}, "sites": [["Rb", "4i", 0.2611, 0.2611, 0], ["Cu", "4e", 0, 0.5, 0.25], ["Ti", "2b", 0, 0, 0.25], ["S", "8o", 0.2387, 0.2387, 0.3454]], "relaxed_in": "r²SCAN", "starting_structure": "a measured one from the Crystallography Open Database"}, "ground_state": {"method": "r²SCAN", "program": "our DFT code", "energy_above_hull_meV_per_atom": 0, "magnetic_order": "none"}, "run_times": {"this_property": ["Our DFT code, r²SCAN single point with Bader charges (18 atoms, 100 k-points): 28 s on 4 vCPUs (AMD EPYC)."]}}